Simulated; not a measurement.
{"material": "amorphous Al₂Zr₂O₇ on monolayer MoTe₂", "family": "amorphous insulators on monolayer channels", "design": {"channel": "MoTe2", "host": "Zr", "guest": "Al", "share": 0.5, "nitrogen": 0}, "what": "one periodic stack of amorphous Al₂Zr₂O₇ and monolayer MoTe₂, with two interfaces", "formula": "Al28Mo12Zr28H8O102Te24", "method": "A stack is periodic, with one perfect trigonal prismatic sheet of 12 formula units between the two faces of a film of the insulator. The film was melted and quenched alone by the learned potential PET-MAD, with every mass set to 25 u, and four hydrogens on each face, which extra anions balance (two H₂O in an oxide). Restraints kept it within 21 Å, the anions apart, and each hydrogen on an anion near its face. That potential, with D3's dispersion, laid the sheet on the film and set the stack's height. Then r²SCAN+rVV10 relaxed its atoms for up to about eight steps at Γ, and r²SCAN at one other k-point lined up the sheet and the film's middle by the potentials at their atoms. The insulator's edges are medians over 6 cells of the glass alone, which PET-MAD quenched and r²SCAN relaxed. They are from PBE0 with 1/ε∞ of exact exchange, in one snapshot of PET-MAD's zero-point and 300 K vibrations. The sheet is cut from the 2H crystal, as r²SCAN+rVV10 relaxes that. Its edges are the free sheet's in HSE06, each moved as spin–orbit coupling moves r²SCAN's. The code is our DFT code, but for the crystal, the spin–orbit shifts and the glass's ε∞, which are VASP's.", "check_against_measurements": {"summary": "This method failed its check, against 20 barriers for holes by photoemission on MoS₂ and WS₂ of one or more layers. A change of insulator was 1.31 eV off (root mean square), where 0.5 was allowed and predicting no change gives 1.28. The values were 1.0 eV off, and the worst, one each of TiO₂ and ZnO, 2.5 eV. Three changes of channel on silica were 0.95 eV off, against 0.57. Six conduction edges by internal photoemission were from 0.4 eV too low to 1.4 eV too high. These figures are from before hydrogen was tethered to the anions in the melt. The channel's gap, which the barrier for electrons subtracts, is unchecked, as are the density, the permittivity and the bonds.", "properties": {}}, "caveats": ["The barriers rest on the dipoles of the film's faces, which the potential and the assumed amount of hydrogen set, and the standard errors leave that out. The potential feels no long-range field, and nothing keeps a film unpolarised. So a stack's barriers are for the film's middle, between faces whose own can differ by 2 eV. An insulator that is grown on a sheet may meet it quite differently, and its screening of the sheet's gap isn't included.", "A stack has a gap if r²SCAN gives it over 0.3 eV at its one k-point. The others are averaged in, and the mean is unsound if they are the majority.", "By our own rule, a cell is partly crystallised if its cations' strongest Bragg peak is over half a perfect crystal's. Glassy ones have 0.15 to 0.4 of it, and some lie between.", "The hybrid's gaps of these glasses can miss those of real films by about 2 eV either way. Silica's is 9.9 eV against a measured 8.9 (Afanas'ev and Stesmans, 2000).", "The quick quench leaves defects in some films, such as molecules of water, or silicon with under four anions."], "this_stack": {"electron_barrier_ev": 2.096, "hole_barrier_ev": 2.862, "r2scan_gap_at_one_k_point_ev": 1.525}, "mean_of_all_stacks": {"electron_barrier_ev": 1.435, "hole_barrier_ev": 3.525, "percent_with_a_gap": 100.0}, "partly_crystallised": false, "strongest_bragg_peak_of_the_cations": 0.216, "closest_pair_across_without_hydrogen": {"atoms": "Te–O", "angstrom": 3.02}, "hydrogens_on_no_anion": 0, "quench_ps": 13.8, "structure_from_learned_potential": {"lattice_angstrom": [[12.271, 0.0, 0.0], [-6.135, 10.627, 0.0], [0.0, 0.0, 25.628]], "sites_fractional": [["Mo", 0.1623, 0.6661, 0.0653], ["Te", 0.8279, 0.3327, 0.9944], ["Te", 0.8307, 0.3331, 0.1347], ["Mo", 0.3305, 0.9988, 0.0666], ["Te", 0.9961, 0.6669, 0.9945], ["Te", 0.9958, 0.6654, 0.1361], ["Mo", 0.1641, 0.1661, 0.0653], ["Te", 0.826, 0.8294, 0.9979], ["Te", 0.8306, 0.8343, 0.1368], ["Mo", 0.3284, 0.498, 0.0663], ["Te", 0.9959, 0.1641, 0.9948], ["Te", 0.9981, 0.1692, 0.1339], ["Mo", 0.4963, 0.8326, 0.0668], ["Te", 0.1644, 0.5007, 0.9943], ["Te", 0.1596, 0.4972, 0.1345], ["Mo", 0.4961, 0.3326, 0.0662], ["Te", 0.1646, 0.998, 0.9965], ["Te", 0.1629, 0.9995, 0.1359], ["Mo", 0.6618, 0.6653, 0.0677], ["Te", 0.3305, 0.3328, 0.9955], ["Te", 0.3293, 0.3317, 0.1362], ["Mo", 0.829, 0.9996, 0.0663], ["Te", 0.4962, 0.6642, 0.9981], ["Te", 0.4942, 0.6648, 0.1371], ["Mo", 0.6634, 0.1658, 0.0655], ["Te", 0.331, 0.8328, 0.9959], ["Te", 0.3284, 0.8313, 0.1364], ["Mo", 0.8302, 0.5002, 0.0653], ["Te", 0.4956, 0.1654, 0.9961], ["Te", 0.4978, 0.1665, 0.1362], ["Mo", 0.996, 0.8318, 0.0662], ["Te", 0.662, 0.5002, 0.9964], ["Te", 0.6633, 0.4988, 0.1359], ["Mo", 0.996, 0.3334, 0.0635], ["Te", 0.6622, 0.9974, 0.9958], ["Te", 0.6639, 0.0005, 0.1366], ["O", 0.777, 0.1316, 0.6547], ["Al", 0.6719, 0.4421, 0.6263], ["O", 0.6895, 0.1445, 0.5557], ["O", 0.8242, 0.5616, 0.6213], ["Zr", 0.9603, 0.7299, 0.612], ["O", 0.1093, 0.9961, 0.4749], ["O", 0.3695, 0.1317, 0.7955], ["Al", 0.5651, 0.1664, 0.578], ["O", 0.8862, 0.1359, 0.54], ["Al", 0.7344, 0.8885, 0.6494], ["O", 0.1081, 0.1831, 0.5246], ["Zr", 0.7484, 0.35, 0.4611], ["O", 0.1574, 0.654, 0.3454], ["Zr", 0.5081, 0.5418, 0.6464], ["O", 0.0617, 0.196, 0.3144], ["Al", 0.9152, 0.7979, 0.3098], ["O", 0.9661, 0.2076, 0.7371], ["Al", 0.83, 0.1908, 0.5916], ["Zr", 0.0318, 0.2555, 0.476], ["O", 0.5074, 0.9411, 0.4964], ["Zr", 0.0175, 0.2184, 0.8071], ["O", 0.177, 0.4141, 0.4428], ["O", 0.6443, 0.9095, 0.5808], ["Al", 0.7792, 0.9052, 0.7765], ["O", 0.0875, 0.9438, 0.7957], ["Zr", 0.3123, 0.5823, 0.5428], ["O", 0.3235, 0.7566, 0.5725], ["Zr", 0.2471, 0.0595, 0.5427], ["O", 0.3333, 0.8893, 0.3044], ["O", 0.9314, 0.8337, 0.5645], ["O", 0.928, 0.3524, 0.4826], ["O", 0.6392, 0.2846, 0.6277], ["O", 0.2267, 0.6622, 0.8451], ["O", 0.0113, 0.6972, 0.8334], ["O", 0.5913, 0.2786, 0.5162], ["O", 0.369, 0.3667, 0.3482], ["O", 0.1738, 0.6032, 0.498], ["O", 0.8337, 0.8917, 0.3276], ["Zr", 0.9551, 0.0048, 0.5529], ["O", 0.5214, 0.0748, 0.7345], ["Al", 0.0087, 0.375, 0.6582], ["O", 0.6748, 0.145, 0.4539], ["O", 0.1299, 0.0748, 0.5999], ["Zr", 0.7084, 0.0194, 0.5027], ["Al", 0.8693, 0.453, 0.7468], ["O", 0.1835, 0.9031, 0.6014], ["Al", 0.4778, 0.0838, 0.8006], ["Al", 0.4435, 0.5128, 0.3862], ["O", 0.4405, 0.9996, 0.3995], ["O", 0.3314, 0.4106, 0.6481], ["O", 0.782, 0.897, 0.5116], ["Al", 0.7059, 0.5783, 0.3825], ["O", 0.8698, 0.1195, 0.4379], ["O", 0.3558, 0.442, 0.5387], ["Zr", 0.511, 0.0128, 0.3324], ["O", 0.3006, 0.6321, 0.2504], ["Zr", 0.6652, 0.8497, 0.3599], ["Zr", 0.1728, 0.5694, 0.4186], ["Al", 0.6629, 0.543, 0.7437], ["O", 0.5636, 0.4628, 0.5874], ["O", 0.6989, 0.3258, 0.7469], ["O", 0.8613, 0.6888, 0.3639], ["Zr", 0.2171, 0.1055, 0.7626], ["O", 0.0335, 0.3651, 0.8477], ["O", 0.837, 0.5871, 0.7388], ["O", 0.881, 0.0327, 0.2409], ["O", 0.4579, 0.6589, 0.6002], ["O", 0.3464, 0.1691, 0.4722], ["O", 0.9212, 0.3568, 0.5977], ["O", 0.6948, 0.0451, 0.3491], ["O", 0.4918, 0.7355, 0.8877], ["O", 0.0634, 0.4055, 0.3576], ["O", 0.0063, 0.8348, 0.6787], ["Al", 0.9364, 0.4296, 0.3599], ["Zr", 0.3249, 0.7025, 0.3208], ["O", 0.4657, 0.4394, 0.4413], ["Zr", 0.2136, 0.6636, 0.7167], ["O", 0.1189, 0.8284, 0.395], ["O", 0.9011, 0.516, 0.3163], ["O", 0.639, 0.4516, 0.3358], ["O", 0.2813, 0.0387, 0.6927], ["O", 0.4176, 0.0675, 0.5474], ["O", 0.8937, 0.0256, 0.8212], ["O", 0.6169, 0.8363, 0.7897], ["O", 0.1388, 0.5295, 0.6646], ["Al", 0.2109, 0.1194, 0.431], ["O", 0.7333, 0.5035, 0.4355], ["O", 0.9505, 0.7249, 0.4773], ["Al", 0.7718, 0.1519, 0.3996], ["O", 0.0643, 0.6623, 0.5757], ["O", 0.4721, 0.6935, 0.4981], ["O", 0.6273, 0.8798, 0.4312], ["O", 0.4426, 0.9449, 0.8316], ["Zr", 0.4818, 0.0945, 0.4686], ["O", 0.5624, 0.2561, 0.417], ["O", 0.5115, 0.0439, 0.6344], ["O", 0.6073, 0.4628, 0.6839], ["O", 0.2761, 0.1027, 0.3705], ["O", 0.378, 0.6889, 0.7551], ["O", 0.5989, 0.2139, 0.8404], ["Al", 0.5369, 0.7431, 0.7359], ["O", 0.8465, 0.4379, 0.8207], ["Al", 0.9647, 0.0409, 0.2968], ["O", 0.8449, 0.8058, 0.7923], ["O", 0.802, 0.6621, 0.2666], ["Zr", 0.2104, 0.2976, 0.5924], ["O", 0.6232, 0.4686, 0.8035], ["O", 0.6031, 0.6471, 0.3751], ["O", 0.1304, 0.1995, 0.4181], ["Al", 0.7641, 0.5004, 0.2883], ["Zr", 0.4743, 0.2736, 0.3576], ["Al", 0.2089, 0.798, 0.5595], ["O", 0.0467, 0.2528, 0.6414], ["Zr", 0.4711, 0.3767, 0.5139], ["Zr", 0.9852, 0.7621, 0.7561], ["O", 0.3454, 0.2423, 0.5675], ["O", 0.6795, 0.6163, 0.511], ["O", 0.346, 0.8308, 0.6778], ["Al", 0.3962, 0.9935, 0.6871], ["Al", 0.8087, 0.6032, 0.4908], ["Zr", 0.6832, 0.2045, 0.6892], ["O", 0.5771, 0.8339, 0.6784], ["Al", 0.138, 0.9879, 0.6561], ["O", 0.5184, 0.8316, 0.3198], ["O", 0.9903, 0.5492, 0.4102], ["O", 0.879, 0.361, 0.6957], ["O", 0.1758, 0.22, 0.8021], ["O", 0.5769, 0.6264, 0.7244], ["O", 0.6948, 0.7352, 0.6215], ["O", 0.8032, 0.3027, 0.3844], ["Zr", 0.1938, 0.9266, 0.3303], ["O", 0.8167, 0.9535, 0.7118], ["O", 0.3447, 0.7359, 0.4135], ["Al", 0.0089, 0.6652, 0.3587], ["O", 0.0519, 0.9622, 0.2992], ["O", 0.0944, 0.0811, 0.6993], ["Al", 0.6816, 0.3695, 0.811], ["O", 0.3243, 0.5475, 0.3627], ["Zr", 0.4094, 0.7741, 0.8302], ["Al", 0.4689, 0.8089, 0.4568], ["Al", 0.9594, 0.9249, 0.8341], ["O", 0.1414, 0.417, 0.5567], ["O", 0.0428, 0.5305, 0.7605], ["O", 0.1448, 0.77, 0.738], ["O", 0.5068, 0.1668, 0.308], ["Zr", 0.6411, 0.7355, 0.5458], ["Zr", 0.4781, 0.8536, 0.6174], ["Zr", 0.002, 0.4858, 0.5402], ["Zr", 0.1764, 0.3288, 0.3606], ["Al", 0.9619, 0.1055, 0.6838], ["O", 0.8364, 0.4847, 0.5189], ["Zr", 0.0425, 0.5308, 0.837], ["O", 0.8872, 0.0028, 0.6235], ["O", 0.2229, 0.879, 0.5014], ["O", 0.9916, 0.926, 0.8988], ["O", 0.7065, 0.3942, 0.2375], ["O", 0.0454, 0.766, 0.3019], ["Al", 0.0915, 0.8448, 0.4617], ["H", 0.2252, 0.578, 0.2312], ["H", 0.6393, 0.3116, 0.2467], ["H", 0.893, 0.1129, 0.2302], ["H", 0.7757, 0.6712, 0.2323], ["H", 0.0875, 0.7678, 0.8468], ["H", 0.6386, 0.1925, 0.8677], ["H", 0.5742, 0.7468, 0.8821], ["H", 0.9627, 0.9707, 0.9201]]}, "structure_after_r2scan": {"lattice_angstrom": [[12.271, 0.0, 0.0], [-6.135, 10.627, 0.0], [0.0, 0.0, 25.628]], "sites_fractional": [["Mo", 0.1875, 0.6405, 0.0629], ["Te", 0.8512, 0.3053, 0.9917], ["Te", 0.8521, 0.3052, 0.1335], ["Mo", 0.3524, 0.971, 0.063], ["Te", 0.0193, 0.638, 0.9926], ["Te", 0.0182, 0.6386, 0.1328], ["Mo", 0.1887, 0.139, 0.0623], ["Te", 0.8494, 0.8028, 0.9934], ["Te", 0.8532, 0.8061, 0.1335], ["Mo", 0.3507, 0.4693, 0.0631], ["Te", 0.019, 0.1401, 0.994], ["Te", 0.0209, 0.1403, 0.1315], ["Mo", 0.5177, 0.806, 0.0629], ["Te", 0.1865, 0.4738, 0.9924], ["Te", 0.1844, 0.4716, 0.1324], ["Mo", 0.5191, 0.3071, 0.0627], ["Te", 0.1873, 0.9715, 0.9922], ["Te", 0.1862, 0.9719, 0.133], ["Mo", 0.686, 0.6383, 0.0636], ["Te", 0.3529, 0.3056, 0.9918], ["Te", 0.3525, 0.3044, 0.1336], ["Mo", 0.8504, 0.9707, 0.0633], ["Te", 0.5191, 0.6371, 0.9946], ["Te", 0.5176, 0.638, 0.1333], ["Mo", 0.6875, 0.1386, 0.0627], ["Te", 0.3526, 0.8063, 0.9921], ["Te", 0.3526, 0.8062, 0.134], ["Mo", 0.851, 0.4704, 0.0626], ["Te", 0.5199, 0.1391, 0.9931], ["Te", 0.5201, 0.1395, 0.1327], ["Mo", 0.0192, 0.8062, 0.0625], ["Te", 0.6857, 0.4729, 0.9923], ["Te", 0.6857, 0.4729, 0.1327], ["Mo", 0.018, 0.3077, 0.0622], ["Te", 0.6852, 0.9708, 0.9923], ["Te", 0.6847, 0.9714, 0.1335], ["O", 0.7753, 0.1398, 0.6563], ["Al", 0.6634, 0.4447, 0.6282], ["O", 0.6895, 0.1534, 0.558], ["O", 0.8159, 0.5643, 0.6245], ["Zr", 0.9503, 0.7328, 0.6133], ["O", 0.1029, 0.0012, 0.4762], ["O", 0.3625, 0.1316, 0.7969], ["Al", 0.5618, 0.1706, 0.5794], ["O", 0.8831, 0.1422, 0.5407], ["Al", 0.7302, 0.8966, 0.6475], ["O", 0.1053, 0.1909, 0.5241], ["Zr", 0.7455, 0.3562, 0.4626], ["O", 0.1511, 0.6565, 0.3472], ["Zr", 0.5006, 0.546, 0.6466], ["O", 0.065, 0.203, 0.3138], ["Al", 0.9102, 0.803, 0.3095], ["O", 0.9787, 0.2391, 0.7274], ["Al", 0.8322, 0.2005, 0.5933], ["Zr", 0.0283, 0.2635, 0.4764], ["O", 0.5037, 0.9474, 0.4977], ["Zr", 0.0203, 0.2374, 0.8002], ["O", 0.1779, 0.4248, 0.4471], ["O", 0.6391, 0.9149, 0.5819], ["Al", 0.7797, 0.9172, 0.7755], ["O", 0.0857, 0.9539, 0.7923], ["Zr", 0.3078, 0.5885, 0.5416], ["O", 0.3164, 0.7596, 0.5731], ["Zr", 0.2447, 0.0635, 0.5433], ["O", 0.3276, 0.8928, 0.3061], ["O", 0.9268, 0.838, 0.5645], ["O", 0.9232, 0.358, 0.4859], ["O", 0.6321, 0.2882, 0.6293], ["O", 0.2159, 0.6653, 0.8203], ["O", 0.0083, 0.7134, 0.8376], ["O", 0.5871, 0.2833, 0.5172], ["O", 0.3658, 0.3724, 0.3496], ["O", 0.165, 0.6093, 0.5001], ["O", 0.8299, 0.8984, 0.3272], ["Zr", 0.9536, 0.0104, 0.5512], ["O", 0.5143, 0.0742, 0.7364], ["Al", 0.9993, 0.3631, 0.6709], ["O", 0.6722, 0.1515, 0.4556], ["O", 0.1252, 0.0774, 0.5992], ["Zr", 0.7042, 0.0264, 0.5046], ["Al", 0.846, 0.4601, 0.7466], ["O", 0.1796, 0.9075, 0.6023], ["Al", 0.4718, 0.0848, 0.8023], ["Al", 0.4401, 0.5195, 0.387], ["O", 0.4411, 0.0052, 0.4004], ["O", 0.3259, 0.4115, 0.6488], ["O", 0.777, 0.9025, 0.5121], ["Al", 0.7025, 0.5854, 0.3835], ["O", 0.8673, 0.1272, 0.4384], ["O", 0.3545, 0.4499, 0.5394], ["Zr", 0.507, 0.0177, 0.332], ["O", 0.2957, 0.6302, 0.2536], ["Zr", 0.6621, 0.8578, 0.3602], ["Zr", 0.1664, 0.5749, 0.421], ["Al", 0.6498, 0.5465, 0.7445], ["O", 0.5582, 0.4678, 0.5886], ["O", 0.679, 0.3277, 0.7488], ["O", 0.8574, 0.6963, 0.3646], ["Zr", 0.2182, 0.1153, 0.7603], ["O", 0.0306, 0.3815, 0.8391], ["O", 0.82, 0.597, 0.7396], ["O", 0.8699, 0.0466, 0.244], ["O", 0.4513, 0.663, 0.6006], ["O", 0.3412, 0.1703, 0.4719], ["O", 0.923, 0.3648, 0.6043], ["O", 0.6907, 0.0516, 0.35], ["O", 0.4664, 0.7207, 0.8867], ["O", 0.0557, 0.4059, 0.3632], ["O", 0.9994, 0.8396, 0.6792], ["Al", 0.9321, 0.4356, 0.3617], ["Zr", 0.319, 0.7064, 0.3221], ["O", 0.4618, 0.4459, 0.4422], ["Zr", 0.2068, 0.6686, 0.727], ["O", 0.1142, 0.8359, 0.3954], ["O", 0.8977, 0.5224, 0.3183], ["O", 0.6353, 0.4583, 0.3369], ["O", 0.2794, 0.0469, 0.692], ["O", 0.415, 0.073, 0.5483], ["O", 0.8984, 0.046, 0.8156], ["O", 0.6171, 0.8475, 0.789], ["O", 0.1314, 0.5179, 0.682], ["Al", 0.2052, 0.1242, 0.4316], ["O", 0.7292, 0.5093, 0.4365], ["O", 0.9456, 0.7305, 0.478], ["Al", 0.7676, 0.1579, 0.4006], ["O", 0.0571, 0.6655, 0.5793], ["O", 0.4705, 0.7023, 0.4983], ["O", 0.6245, 0.8883, 0.4317], ["O", 0.4372, 0.9463, 0.8337], ["Zr", 0.4781, 0.1007, 0.4689], ["O", 0.5592, 0.2627, 0.4177], ["O", 0.506, 0.0471, 0.6359], ["O", 0.5946, 0.463, 0.6851], ["O", 0.2689, 0.1062, 0.3712], ["O", 0.3842, 0.6989, 0.7534], ["O", 0.5922, 0.2161, 0.842], ["Al", 0.5394, 0.754, 0.7348], ["O", 0.8315, 0.447, 0.8216], ["Al", 0.9604, 0.0479, 0.2963], ["O", 0.8452, 0.8205, 0.793], ["O", 0.7987, 0.6644, 0.2669], ["Zr", 0.2061, 0.3038, 0.5918], ["O", 0.6062, 0.4709, 0.8041], ["O", 0.5993, 0.6536, 0.3761], ["O", 0.1274, 0.2072, 0.419], ["Al", 0.7599, 0.5032, 0.2893], ["Zr", 0.4711, 0.2797, 0.3582], ["Al", 0.2006, 0.7994, 0.5605], ["O", 0.0405, 0.2506, 0.6365], ["Zr", 0.4687, 0.3838, 0.5145], ["Zr", 0.9836, 0.7667, 0.7567], ["O", 0.3407, 0.2472, 0.5666], ["O", 0.6748, 0.62, 0.5124], ["O", 0.3418, 0.8321, 0.6795], ["Al", 0.3894, 0.994, 0.6885], ["Al", 0.8046, 0.6081, 0.4918], ["Zr", 0.6749, 0.2073, 0.6908], ["O", 0.5769, 0.8435, 0.678], ["Al", 0.134, 0.991, 0.6558], ["O", 0.5128, 0.8358, 0.3217], ["O", 0.9844, 0.5552, 0.412], ["O", 0.8623, 0.3626, 0.7002], ["O", 0.1751, 0.2331, 0.7972], ["O", 0.5731, 0.634, 0.7235], ["O", 0.6902, 0.7409, 0.6214], ["O", 0.7985, 0.3093, 0.3866], ["Zr", 0.189, 0.9338, 0.3293], ["O", 0.8155, 0.9663, 0.7107], ["O", 0.3393, 0.74, 0.4149], ["Al", 0.0044, 0.6718, 0.3601], ["O", 0.0459, 0.967, 0.2971], ["O", 0.0903, 0.086, 0.6982], ["Al", 0.6647, 0.372, 0.8134], ["O", 0.3183, 0.5509, 0.3639], ["Zr", 0.4091, 0.778, 0.8271], ["Al", 0.4662, 0.8171, 0.4568], ["Al", 0.9631, 0.9438, 0.8315], ["O", 0.1397, 0.4261, 0.5587], ["O", 0.0136, 0.5585, 0.759], ["O", 0.1487, 0.7916, 0.7375], ["O", 0.4988, 0.1707, 0.3087], ["Zr", 0.637, 0.7413, 0.546], ["Zr", 0.4696, 0.8554, 0.6186], ["Zr", 0.9961, 0.4884, 0.545], ["Zr", 0.1742, 0.335, 0.3609], ["Al", 0.9602, 0.109, 0.6801], ["O", 0.832, 0.491, 0.5209], ["Zr", 0.0257, 0.5426, 0.8344], ["O", 0.8832, 0.0055, 0.6219], ["O", 0.2163, 0.8825, 0.5025], ["O", 0.0027, 0.9536, 0.8958], ["O", 0.7046, 0.3892, 0.2417], ["O", 0.0417, 0.7719, 0.303], ["Al", 0.0864, 0.8503, 0.4621], ["H", 0.2379, 0.5657, 0.2304], ["H", 0.6336, 0.3087, 0.251], ["H", 0.8951, 0.1282, 0.2298], ["H", 0.7826, 0.6757, 0.231], ["H", 0.0814, 0.7835, 0.8535], ["H", 0.5928, 0.1996, 0.8788], ["H", 0.5309, 0.6979, 0.8878], ["H", 0.9838, 0.0077, 0.9165]]}, "definitions": "The barrier for holes is the channel's valence edge less the insulator's, and that for electrons is the insulator's conduction edge less the channel's. By our own rule, the glass's valence edge passes over one filled level for every 20 anions, which in oxides usually puts it 0.2 to 0.7 eV under the highest, and with nitrogen can put it further. Its conduction edge passes over up to as many empty levels that are spread over fewer than ten atoms.", "run_times": ["r²SCAN and HSE06 on the channel in our DFT code, 2 runs (3 to 12 atoms): 17 to 235 s each on 16 vCPUs (AMD EPYC, Intel Xeon).", "melt, quench and vibrations of the glass with PET-MAD, 6 runs (110 atoms): 1,083 to 4,447 s each on 4 vCPUs (AMD EPYC, Intel Xeon).", "r²SCAN relaxation of the glass in our DFT code, 6 runs (110 atoms): 102 to 348 s each on 16 vCPUs (AMD EPYC, Intel Xeon).", "levels of the glass in our DFT code, once with HSE06 and twice with dielectric-dependent PBE0, 6 runs (110 atoms): 188 to 1,112 s each on 16 vCPUs (AMD EPYC, Intel Xeon).", "melt and quench of the film with PET-MAD, 16 runs (166 atoms): 1,392 to 5,990 s each on 4 vCPUs (AMD EPYC, Intel Xeon).", "relaxation of the sheet on the film with PET-MAD and D3, 16 runs (202 atoms): 452 to 1,607 s each on 4 vCPUs (AMD EPYC).", "r²SCAN+rVV10 relaxation of the stack in our DFT code, 16 runs (202 atoms): 108 to 509 s each on 16 vCPUs (AMD EPYC, Intel Xeon)."]}